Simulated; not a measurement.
{"formula": "Sr2Ni3", "space_group": "Cmce", "property": "relaxed structure and formation energy", "method": {"name": "r²SCAN", "program": "dft", "known_error": "On alloys and other crystals with few anions or none in our tests, it missed measured formation enthalpies by 0.05 eV per atom and volumes by 1.5% on average. Its competing phases and elements may have used any of our builds. Put on one zero, their energies agreed within 0.13 meV per atom in nine of ten, but about one magnetic run in fifty ended in another state."}, "notes": ["A learned potential took the relaxation's first steps, and DFT finished it. No distortion of lower symmetry was looked for, except any that an order of spins or orbitals brings, so the crystal may be unstable against one.", "The hull is built from a list of measured and predicted phases of these elements, in the same method. Most of those were relaxed by a learned potential and then loosely by DFT, which in a few left the potential's cell as it was.", "In our tests the cohesive energies of 22 transition metals missed by 0.4 eV per atom on average, and a compound carries its elements' errors in proportion.", "The states at the Fermi level are averaged over about 0.1 eV.", "A label such as Ni1 counts that element's sites, in the structure's order."], "values": {"formation_energy_eV_per_atom": 0.043, "energy_above_hull_meV_per_atom": 92, "cohesive_energy_eV_per_atom": 3.47, "band_gap_eV": 0.0, "states_at_fermi_level_per_eV_per_atom": 0.51, "unenhanced_sommerfeld_coefficient_mJ_per_K2_per_mol_of_atoms": 1.21, "density_g_per_cm3": 5.82, "volume_Å3_per_atom": 20.03, "magnetic_order": "none", "dimensions_of_bonding": 3, "is_polar": false, "nearest_neighbours_Å": {"Ni–Ni": 2.44, "Sr–Ni": 3.01}, "neighbours": {"Sr": "10 Ni at 3.01 to 3.64 Å and 5 Sr (2 at 3.47, 2 at 3.49 and 1 at 3.54 Å)", "Ni1": "4 Ni at 2.44 Å and 8 Sr (4 at 3.07, 2 at 3.54 and 2 at 3.64 Å) [icosahedron]", "Ni2": "4 Ni (2 at 2.44 and 2 at 2.50 Å) and 6 Sr (2 at 3.01, 2 at 3.03 and 2 at 3.25 Å)"}, "lowest_mixture_of_other_formulas": [{"formula": "SrNi", "space_group": "P6_3/mmc", "share_of_atoms": 0.8, "formation_energy_eV_per_atom": -0.037, "structure_is_from": "OQMD"}, {"formula": "Ni", "share_of_atoms": 0.2}], "energy_above_that_mixture_meV_per_atom": 73}, "structure": {"cell": {"a": 5.007, "b": 10.372, "c": 7.715}, "sites": [["Sr", "8f", 0, 0.1563, 0.4079], ["Ni", "4a", 0, 0, 0], ["Ni", "8e", 0.25, 0.42, 0.25]], "relaxed_in": "r²SCAN", "before_relaxation": {"source": "a calculated one, made by putting other elements into a structure from the Materials Project or the Crystallography Open Database and relaxing it with the learned potential PET-OMat", "space_group": "Cmce", "cell": {"a": 5.122, "b": 10.287, "c": 7.741}, "sites": [["Sr", "8f", 0, 0.1574, 0.4054], ["Ni", "4a", 0, 0, 0], ["Ni", "8e", 0.25, 0.4179, 0.25]]}}, "notes_on_the_results": {"notes": ["The formation energy is relative to fcc Sr (ferromagnetic in r²SCAN, unlike the real metal; the moments lower that metal by about 8 meV per Sr atom) and ferromagnetic fcc Ni.", "The crystal lies 92 meV per atom above another structure of this formula, one from OQMD in space group P-3m1. That structure has a formation energy of −0.048 eV per atom and 25.0 Å³ per atom, and is listed with 5 atoms in its primitive cell. On its own mesh of k-points, that structure's gap is zero in r²SCAN.", "No lower state came from starting with parallel or opposed spins."]}, "run_times": {"relaxation_and_ground_state": ["The learned potential PET-OMat, first guess at the structure, which DFT may not use (10 atoms): 7 s on 4 vCPUs (Intel Xeon).", "r²SCAN single point, 7 runs (10 atoms): from 9 s (180 k-points, light settings) to 23 s (480 k-points) on 4 vCPUs (AMD EPYC), summing to 2.1 min.", "r²SCAN single point, 4 runs (spin-polarised, light settings): from 12 s (10 atoms, 180 k-points) to 13 s (20 atoms, 90 k-points) on 16 vCPUs (AMD EPYC), summing to 51 s.", "r²SCAN relaxation (10 atoms, 192 k-points, 5 steps): 6 s on 16 vCPUs (AMD EPYC).", "r²SCAN single point with band energies (10 atoms, 240 k-points, bands at 208 k-points): 14 s on 16 vCPUs (AMD EPYC).", "Together these used 28 vCPU-minutes."]}}